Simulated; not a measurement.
{"formula": "Sr3GeO5", "space_group": "I4cm", "property": "infrared spectrum", "method": {"name": "r²SCAN, from the harmonic vibrations at Γ and the Born charges", "program": "dft", "known_error": "In our tests of r²SCAN on 200 measured infrared and Raman lines of 41 crystals, half of the frequencies were within 1.6% and nine in ten within 7%, soft ones worst, but no intensity was compared with a measurement."}, "notes": ["By symmetry, the optical modes are 3B1 + 7B2, seen in Raman spectra alone; 8A1 + 14E, seen in both Raman and infrared spectra; and 5A2, seen in neither.", "Only a few kinds of bond are examined in naming a mode's motion, so it may also stretch others.", "The lines are at their harmonic, transverse frequencies. Stability away from Γ wasn't calculated. Intensities are areas, averaged over directions and for a mole of the formula as it's written. A relative one has the largest as 100, and is null where symmetry forbids the line. Brackets give the direction of the field that is absorbed. Only the main shares of the kinetic energy are given.", "The remaining notes are on the crystal's structure and ground state.", "The gap in r²SCAN is typically 20 to 30% too narrow, by our tests."], "caution": "Some of these results are doubtful; see the notes after them.", "values": {"infrared_active_lines": 22, "strongest_line_cm-1": 302, "its_intensity_km_per_mol": 1187, "total_intensity_km_per_mol": 5104, "highest_polar_longitudinal_frequency_cm-1": 825, "lines": [{"frequency_cm-1": 18, "symmetry": "A2", "relative_intensity": null, "raman_active": false, "kinetic_energy": "Sr 76%, O 24%"}, {"frequency_cm-1": 79, "symmetry": "A1 (∥ c)", "relative_intensity": 25, "raman_active": true, "kinetic_energy": "Sr 71%, O 22%"}, {"frequency_cm-1": 82, "symmetry": "E (⊥ c)", "relative_intensity": 0, "raman_active": true, "kinetic_energy": "Sr 66%, O 34%"}, {"frequency_cm-1": 88, "symmetry": "E (⊥ c)", "relative_intensity": 1, "raman_active": true, "kinetic_energy": "Sr 70%, O 29%"}, {"frequency_cm-1": 95, "symmetry": "B1", "relative_intensity": null, "raman_active": true, "kinetic_energy": "Sr 100%"}, {"frequency_cm-1": 108, "symmetry": "E (⊥ c)", "relative_intensity": 29, "raman_active": true, "kinetic_energy": "Sr 54%, O 37%"}, {"frequency_cm-1": 109, "symmetry": "E (⊥ c)", "relative_intensity": 0, "raman_active": true, "kinetic_energy": "Sr 47%, Ge 36%, O 17%"}, {"frequency_cm-1": 111, "symmetry": "B1", "relative_intensity": null, "raman_active": true, "kinetic_energy": "O 100%", "motion": "turns GeO₄ groups"}, {"frequency_cm-1": 112, "symmetry": "A2", "relative_intensity": null, "raman_active": false, "kinetic_energy": "O 53%, Sr 47%"}, {"frequency_cm-1": 140, "symmetry": "B2", "relative_intensity": null, "raman_active": true, "kinetic_energy": "Sr 100%"}, {"frequency_cm-1": 147, "symmetry": "E (⊥ c)", "relative_intensity": 35, "raman_active": true, "kinetic_energy": "Sr 52%, O 31%, Ge 17%"}, {"frequency_cm-1": 148, "symmetry": "A1 (∥ c)", "relative_intensity": 0, "raman_active": true, "kinetic_energy": "Sr 99%"}, {"frequency_cm-1": 163, "symmetry": "B2", "relative_intensity": null, "raman_active": true, "kinetic_energy": "Sr 49%, Ge 37%"}, {"frequency_cm-1": 163, "symmetry": "A2", "relative_intensity": null, "raman_active": false, "kinetic_energy": "O 94%"}, {"frequency_cm-1": 163, "symmetry": "E (⊥ c)", "relative_intensity": 1, "raman_active": true, "kinetic_energy": "O 50%, Sr 42%"}, {"frequency_cm-1": 176, "symmetry": "E (⊥ c)", "relative_intensity": 25, "raman_active": true, "kinetic_energy": "Sr 85%"}, {"frequency_cm-1": 184, "symmetry": "E (⊥ c)", "relative_intensity": 0, "raman_active": true, "kinetic_energy": "O 77%", "motion": "turns GeO₄ groups"}, {"frequency_cm-1": 190, "symmetry": "A1 (∥ c)", "relative_intensity": 22, "raman_active": true, "kinetic_energy": "O 46%, Sr 38%, Ge 16%"}, {"frequency_cm-1": 231, "symmetry": "B2", "relative_intensity": null, "raman_active": true, "kinetic_energy": "Sr 47%, O 31%, Ge 22%"}, {"frequency_cm-1": 231, "symmetry": "A1 (∥ c)", "relative_intensity": 34, "raman_active": true, "kinetic_energy": "O 73%, Sr 20%"}, {"frequency_cm-1": 242, "symmetry": "A2", "relative_intensity": null, "raman_active": false, "kinetic_energy": "Sr 71%, O 29%"}, {"frequency_cm-1": 246, "symmetry": "B1", "relative_intensity": null, "raman_active": true, "kinetic_energy": "O 100%", "motion": "bends GeO₄ groups"}, {"frequency_cm-1": 286, "symmetry": "B2", "relative_intensity": null, "raman_active": true, "kinetic_energy": "O 100%", "motion": "bends GeO₄ groups"}, {"frequency_cm-1": 302, "symmetry": "E (⊥ c)", "relative_intensity": 100, "raman_active": true, "kinetic_energy": "O 72%, Ge 26%"}, {"frequency_cm-1": 325, "symmetry": "E (⊥ c)", "relative_intensity": 0, "raman_active": true, "kinetic_energy": "O 89%"}, {"frequency_cm-1": 359, "symmetry": "A2", "relative_intensity": null, "raman_active": false, "kinetic_energy": "O 100%", "motion": "bends GeO₄ groups"}, {"frequency_cm-1": 363, "symmetry": "A1 (∥ c)", "relative_intensity": 10, "raman_active": true, "kinetic_energy": "O 58%, Ge 35%", "motion": "bends GeO₄ groups"}, {"frequency_cm-1": 369, "symmetry": "E (⊥ c)", "relative_intensity": 0, "raman_active": true, "kinetic_energy": "O 71%, Ge 22%", "motion": "bends GeO₄ groups"}, {"frequency_cm-1": 379, "symmetry": "A1 (∥ c)", "relative_intensity": 0, "raman_active": true, "kinetic_energy": "O 100%", "motion": "bends GeO₄ groups"}, {"frequency_cm-1": 394, "symmetry": "E (⊥ c)", "relative_intensity": 2, "raman_active": true, "kinetic_energy": "O 91%"}, {"frequency_cm-1": 403, "symmetry": "B2", "relative_intensity": null, "raman_active": true, "kinetic_energy": "O 71%, Ge 24%", "motion": "bends GeO₄ groups"}, {"frequency_cm-1": 737, "symmetry": "E (⊥ c)", "relative_intensity": 0, "raman_active": true, "kinetic_energy": "O 82%, Ge 18%", "motion": "stretches Ge–O antisymmetrically"}, {"frequency_cm-1": 750, "symmetry": "E (⊥ c)", "relative_intensity": 84, "raman_active": true, "kinetic_energy": "O 86%", "motion": "stretches Ge–O antisymmetrically"}, {"frequency_cm-1": 765, "symmetry": "A1 (∥ c)", "relative_intensity": 59, "raman_active": true, "kinetic_energy": "O 81%, Ge 19%", "motion": "stretches Ge–O antisymmetrically"}, {"frequency_cm-1": 770, "symmetry": "B2", "relative_intensity": null, "raman_active": true, "kinetic_energy": "O 83%, Ge 17%", "motion": "stretches Ge–O antisymmetrically"}, {"frequency_cm-1": 788, "symmetry": "A1 (∥ c)", "relative_intensity": 0, "raman_active": true, "kinetic_energy": "O 100%", "motion": "stretches Ge–O symmetrically"}, {"frequency_cm-1": 790, "symmetry": "B2", "relative_intensity": null, "raman_active": true, "kinetic_energy": "O 100%", "motion": "stretches Ge–O symmetrically"}]}, "structure": {"cell": {"a": 6.878, "c": 11.27}, "sites": [["Sr", "4a", 0, 0, 0], ["Sr", "8c", 0.1804, 0.6804, 0.2411], ["Ge", "4b", 0.5, 0, 0.4899], ["O", "4a", 0, 0, 0.2303], ["O", "8c", 0.1406, 0.6406, 0.5869], ["O", "8c", 0.1407, 0.6407, 0.8928]], "relaxed_in": "r²SCAN", "starting_structure": "a calculated one from the Materials Project"}, "ground_state": {"method": "r²SCAN", "program": "dft", "energy_above_hull_meV_per_atom": 24, "magnetic_order": "none"}, "notes_on_the_results": {"notes": ["The second strongest line, at 750 cm⁻¹, is 84% as strong as the strongest, so a small error could make them change places.", "The Born charges, as means over directions and each element's atoms, are 2.49 for Sr, 2.94 for Ge and −2.08 for O. A line's dipole needn't follow from the mean Born charges, since their principal values run from −2.63 to −1.68 for O.", "The lowest vibration at Γ, at 18 cm⁻¹, is too near zero to tell whether the crystal would distort.", "The remaining notes are on the crystal's structure and ground state.", "Another structure of this formula, one from the Materials Project in space group P4/ncc, lies 18 meV per atom below the crystal."]}, "run_times": {"this_property": ["r²SCAN DFPT Γ-point phonons, permittivity and Born charges with their ground state (18 atoms, 32 k-points, further k-points of its own for the field's response): 42 s on 16 vCPUs (AMD EPYC)."]}}